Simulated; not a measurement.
{"formula": "Y2V2O7", "space_group": "Fd-3m", "property": "relaxed structure and formation energy", "method": {"name": "r²SCAN+U (U = 1 eV on V)", "program": "dft", "known_error": "On oxides and halides with a U in our tests, it missed measured formation enthalpies by 0.03 eV per atom and volumes by 1% on average. Its competing phases and elements may have used one too. Put on one zero, their energies agreed within 0.13 meV per atom in nine of ten, but about one magnetic run in fifty ended in another state."}, "notes": ["A learned potential took the relaxation's first steps, and DFT finished it. No distortion of lower symmetry was looked for, except any that an order of spins or orbitals brings, so the crystal may be unstable against one.", "The hull is built from a list of measured and predicted phases of these elements, in the same method. Most of those were relaxed by a learned potential and then loosely by DFT, which in a few left the potential's cell as it was.", "The energies of the metals with a U, and of O₂, F₂ and Cl₂, each have a shift that is fitted to measured formation enthalpies.", "A label such as O1 counts that element's sites, in the structure's order.", "The formation energy is relative to hcp Y (ferromagnetic in r²SCAN, unlike the real metal; the moments lower that metal by about 40 meV per Y atom), V's fitted energy and O₂'s fitted energy.", "The relaxed crystal is itself among the listed phases, one from the Materials Project.", "In our tests on six oxides and oxyhalides of Ti or V with one d electron, the gap in r²SCAN with a U was 0.1 to 0.7 eV too narrow in three, but about 0.8 too wide in the three whose measured gaps are only 0.1 to 0.2 eV.", "r²SCAN+U can choose the wrong magnetic order, or give one to a crystal that really has none.", "A U can give moments to a compound with one d electron that really has none, as it does the metal SrVO₃, and VO₂, whose ions really pair."], "caution": "Some of these results are doubtful; see the notes after them.", "structure": {"origin_choice": 2, "cell": {"a": 10.002}, "sites": [["Y", "16c", 0, 0, 0], ["V", "16d", 0.5, 0.5, 0.5], ["O", "8a", 0.125, 0.125, 0.125], ["O", "48f", 0.4201, 0.125, 0.125]], "relaxed_in": "r²SCAN+U (U = 1 eV on V)", "before_relaxation": {"source": "a calculated one from the Materials Project", "space_group": "Fd-3m", "origin_choice": 2, "cell": {"a": 10.007}, "sites": [["Y", "16c", 0, 0, 0], ["V", "16d", 0.5, 0.5, 0.5], ["O", "8a", 0.125, 0.125, 0.125], ["O", "48f", 0.42, 0.125, 0.125]]}}, "values": {"formation_energy_eV_per_atom": -3.211, "energy_above_hull_meV_per_atom": 40, "band_gap_eV": 0.48, "gap_is_direct": false, "least_direct_gap_eV": 0.65, "density_g_per_cm3": 5.2, "volume_Å3_per_atom": 11.37, "magnetic_order": "ferromagnetic", "kind_of_order_is_decided_in_this_method": true, "net_moment_μB_per_formula_unit": 2.0, "dimensions_of_bonding": 3, "is_polar": false, "nearest_neighbours_Å": {"V–O": 1.94, "Y–O": 2.17}, "neighbours": {"Y": "8 O (2 at 2.17 and 6 at 2.45 Å, the nearest two 180° apart)", "V": "6 O at 1.94 Å [VO₆ octahedron, angles 83 to 97°]", "O1": "4 Y at 2.17 Å", "O2": "2 V at 1.94 Å (131° apart) and 2 Y at 2.45 Å"}, "shortest_distances_of_other_pairs_Å": {"Y–Y": 3.54, "Y–V": 3.54, "V–V": 3.54}, "lowest_mixture_of_other_formulas": [{"formula": "YVO4", "space_group": "I4_1/amd", "share_of_atoms": 0.545, "formation_energy_eV_per_atom": -3.222, "structure_is_from": "the Materials Project"}, {"formula": "YVO3", "space_group": "Pnma", "share_of_atoms": 0.455, "formation_energy_eV_per_atom": -3.285}], "energy_above_that_mixture_meV_per_atom": 40}, "measured": ["The measured magnetic order is ferromagnetic, at 1.8 K, by magnetometry, on a film (Anderson et al., arXiv:2603.05717, 2026).", "The measured Curie temperature is 68 K, on a bulk sample (quoted by Anderson et al., arXiv:2603.05717, 2026).", "A real order can be non-collinear, or repeat over a longer distance than any of the few arrangements that are calculated."], "notes_on_the_results": {"notes": ["Through its 8 O, Y shares edges with 6 Y and 6 V. Through its 6 O, V shares edges with 6 Y, and corners with 6 V (V–O–V 131°).", "Learned potentials relaxed some other structures of this formula and put them higher, and DFT didn't calculate them, so one may still be lower. Of those with another symmetry than this one, the nearest is in space group C2/m, and is estimated to lie about 40 meV per atom higher.", "Occupations of the d shells' natural orbitals, out of 1 for each spin, with U = 1 eV on V: V, majority 0.98, 0.36 × 2, 0.19 × 2 and minority 0.30 × 2, 0.16 × 2, 0.10.", "The electrons with a U may settle in several states, and this is the lowest that a search found in this cell.", "The band gap is indirect, from a point near k = (0.92, 0.5, 0) to Γ. Both edges of the gap belong to the majority spin. The least direct gap within one spin lies at Γ. Here k is in the reciprocal axes of the conventional cell."]}, "run_times": {"relaxation_and_ground_state": ["r²SCAN+U single point, 15 runs: from 7 s (22 atoms, 4×4×4 k-mesh, light settings) to 2.2 min (44 atoms, 108 k-points, spin-polarised) on 4 vCPUs, summing to 7.5 min.", "r²SCAN+U single point, 2 runs (44 atoms, 32 k-points, spin-polarised, light settings): 20 to 23 s each on 16 vCPUs (Intel Xeon).", "r²SCAN+U search for the lowest filling of the orbitals, 2 runs (22 atoms, 2×2×2 k-mesh, spin-polarised, light settings): 6 to 36 s each on 4 vCPUs.", "r²SCAN+U relaxation (22 atoms, 4×4×4 k-mesh, spin-polarised, 5 steps): 14 s on 4 vCPUs (AMD EPYC 9R45).", "r²SCAN+U single point with band energies, 2 runs (22 atoms, 6×6×6 k-mesh, spin-polarised): 21 s (bands at 30 k-points) and 29 s (bands at 5 k-points) on 4 vCPUs.", "Together these used 49 vCPU-minutes."]}}